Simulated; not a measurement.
{"material": "amorphous SiO₂/largely crystalline HfO₂ with an oxide layer of 75% Ta and 25% Cs", "family": "dipole layers between amorphous silica and largely crystalline hafnia", "design": {"dopant": "Ta", "codopant": "Cs", "share": 25}, "added_cations_1e14_per_cm2": {"Cs": 1.81, "Ta": 5.44}, "method": "Learned potentials made this structure. NEP89 quenched the two films, and PET-MAD relaxed them, and then, with every mass set to 25 u, melted the middle of the stack at 5000 K, held it at 3200 K for 4.5 ps, cooled it to 1400 K in 9 ps and then to 100 K, and relaxed it. r²SCAN at 500 eV (PAW, Γ point, dipole correction) then relaxed it for up to 12 steps, towards 0.12 eV/Å. Atoms tagged 0 stayed where the potentials put them, and those tagged 2 moved as one body. The undoped stacks' and crystalline oxides' values were calculated beforehand in the DFT code, with the same PAW files. A threshold shift is the vacuum step of a blank, which is the same stack with a layer of HfO₂, less this stack's.", "check_against_measurements": "This method missed its check: for six elements, differences between mean shifts were 0.32 V off, where 0.25 was allowed and predicting no change gives 0.44. That supports a large change's direction, and not its size. The other quantities are unchecked. No measured shift was compared for Cs.", "limits": "There is no silicon channel, gate metal or fixed charge, and the layer was put at the interface by hand. The potentials have no explicit long-range electrostatics. PET-MAD's energies favour large dipoles more than r²SCAN's do, so it probably exaggerates differences between layers. The slab's free faces can set its gap. The melt's height is fixed by an assumed volume for each oxide, which the added thickness mostly repeats.", "note": "This is one small glass. Its step scatters from glass to glass by 0.6 to 1.2 V, depending on the layer, so only the mean of many is a prediction. A state's shares are as the DFT code divides it among the atoms, and another division would give other shares.", "zero_of_the_shifts": "The blank only adds HfO₂ to HfO₂, which should shift nothing, yet its vacuum step lies 0.26 ± 0.05 V from that of the stack with no layer, for an unknown cause. So the zero of these shifts is unsure by about that much, and those from the blank were mostly more negative than the measured ones.", "threshold_shift_of_all_cells_V": {"mean": -0.837, "standard_error": 0.093, "cells": 128, "mean_from_the_stack_with_no_layer": -0.572}, "r2SCAN": {"vacuum_step_hafnia_less_silica_eV": -1.663, "slab_gap_eV": 3.3, "highest_filled_state_shares": {"Si": 0.01, "O": 0.94, "Hf": 0.02, "Ta": 0.03, "Cs": 0.0}, "lowest_empty_state_shares": {"Si": 0.0, "O": 0.4, "Hf": 0.19, "Ta": 0.41, "Cs": 0.0}, "threshold_shift_V": 0.502, "largest_force_left_eV_per_angstrom": 0.111, "dopants": {"Cs": {"effective_coordination_number": 7.55, "oxygen_bond_angstrom": 3.111, "share_of_its_oxygens_on_Si": 0.47, "share_of_its_oxygens_on_Hf": 0.4}, "Ta": {"effective_coordination_number": 4.78, "oxygen_bond_angstrom": 1.923, "share_of_its_oxygens_on_Si": 0.2, "share_of_its_oxygens_on_Hf": 0.56}}, "Si_O_Si_bridges": 45, "oxygens_on_one_Si": 6, "O_O_bonds": 0}, "structure_from_the_learned_potentials": {"cell_angstrom": [10.5, 10.5, 30.0], "elements": "Si Si O O Si O Si O Si Si O O O O O O Si O O Si O O Si O O O O O Si O O O O Si O O Si Si O O Si O Si Si O O Si Si O O O O O O Si O O O O O O O Si O O Si O Si Si O O Si O O O O O O Hf O Hf O O O Hf O O O O O O O Hf O O Hf O O O Hf O Hf Hf Hf Hf O Hf O Hf Hf O Hf O O O O O Hf O O Hf Hf O O Hf Hf O O O O O O O O O Hf Hf O O O Hf O Hf Hf Ta Ta Ta O O O O O O O O Ta O O O O O Ta O Cs Ta O O Cs", "tags": "010100001110000111011110010011111110011000011100010101100011100111101110222111122111211111221222111121221221211221212112212121111211122211211112111111111111111111111111", "positions_angstrom": [[4.026, 0.804, 6.075], [9.345, 3.343, 10.454], [7.85, 9.579, 5.229], [7.583, 6.128, 10.245], [6.425, 9.243, 5.987], [7.815, 1.216, 8.443], [9.622, 6.257, 5.905], [5.628, 2.714, 8.723], [4.938, 7.809, 10.94], [2.724, 2.409, 10.75], [1.517, 5.51, 11.838], [0.784, 2.546, 5.384], [5.471, 4.987, 5.436], [0.204, 5.222, 5.204], [9.85, 6.064, 7.523], [5.652, 7.706, 9.468], [6.972, 2.189, 9.441], [1.936, 9.852, 9.441], [6.724, 6.075, 7.497], [6.429, 6.311, 9.096], [10.269, 4.214, 9.447], [3.584, 3.664, 10.207], [0.776, 4.166, 12.466], [9.876, 7.841, 5.558], [8.093, 5.905, 5.395], [4.924, 9.354, 11.441], [2.8, 4.302, 5.324], [1.184, 4.244, 7.397], [7.123, 5.983, 11.845], [6.849, 1.261, 10.791], [1.625, 6.078, 9.181], [2.071, 1.879, 9.354], [10.224, 0.301, 14.162], [4.626, 3.96, 9.025], [5.406, 5.195, 9.626], [3.598, 0.368, 7.609], [8.024, 10.09, 8.353], [1.936, 6.574, 10.693], [5.802, 6.943, 12.01], [4.524, 2.376, 5.919], [1.084, 0.961, 5.688], [5.212, 10.276, 5.603], [9.383, 9.387, 5.799], [9.918, 9.822, 12.902], [9.742, 3.971, 11.904], [3.691, 1.271, 11.374], [1.238, 4.073, 5.785], [2.177, 0.593, 8.398], [4.113, 4.438, 7.576], [4.268, 0.16, 13.763], [6.049, 7.687, 5.588], [3.458, 7.101, 10.879], [2.629, 0.649, 5.207], [8.333, 9.744, 9.9], [8.3, 0.496, 10.981], [6.734, 9.429, 7.589], [9.28, 9.691, 7.404], [1.032, 0.646, 7.275], [9.4, 1.704, 10.664], [1.624, 2.936, 11.794], [0.98, 7.856, 10.857], [10.432, 10.447, 5.106], [4.257, 4.004, 6.019], [8.403, 10.292, 12.447], [6.867, 3.669, 16.516], [1.446, 9.389, 10.914], [0.198, 10.194, 11.531], [0.467, 5.274, 8.417], [3.918, 10.395, 12.229], [8.382, 6.572, 12.619], [2.529, 9.545, 12.109], [6.55, 6.152, 5.902], [5.539, 9.908, 24.082], [8.005, 8.489, 22.739], [2.99, 10.032, 24.195], [2.108, 1.912, 14.306], [7.126, 6.602, 17.022], [0.241, 1.305, 22.158], [2.949, 3.002, 18.653], [0.012, 10.06, 24.238], [9.841, 1.485, 23.885], [1.454, 8.372, 18.285], [0.211, 8.326, 22.126], [9.273, 1.464, 18.433], [9.608, 4.823, 23.752], [0.692, 4.352, 14.056], [9.95, 2.51, 16.042], [9.198, 8.348, 18.3], [1.481, 3.082, 20.421], [0.282, 4.933, 22.065], [3.101, 6.689, 24.123], [8.029, 4.637, 22.568], [5.494, 1.564, 20.139], [0.605, 3.148, 24.032], [8.474, 6.515, 24.213], [6.761, 10.093, 22.512], [7.045, 5.041, 18.794], [3.268, 2.669, 16.726], [5.482, 5.117, 22.138], [10.1, 4.57, 15.807], [5.569, 1.433, 22.276], [5.475, 4.718, 20.15], [4.244, 8.371, 23.633], [1.934, 3.144, 22.506], [8.1, 10.29, 18.476], [2.757, 8.398, 22.219], [1.646, 10.095, 22.589], [3.922, 1.055, 19.023], [4.296, 1.185, 23.886], [0.111, 1.401, 19.973], [9.474, 6.488, 19.902], [9.666, 8.164, 23.79], [0.414, 6.575, 24.094], [3.867, 8.764, 18.89], [2.834, 4.936, 22.278], [9.621, 4.527, 17.925], [5.822, 1.875, 24.894], [0.232, 4.811, 19.815], [6.302, 10.18, 20.54], [8.692, 3.095, 24.594], [6.97, 6.463, 22.696], [2.828, 6.797, 18.623], [8.08, 1.005, 23.164], [4.175, 3.178, 20.433], [4.364, 5.072, 23.787], [0.139, 8.388, 19.867], [9.363, 10.103, 20.113], [6.77, 8.553, 18.636], [1.903, 4.896, 18.52], [3.52, 3.149, 23.957], [1.414, 10.083, 20.413], [5.46, 8.359, 22.046], [3.08, 10.473, 16.379], [5.593, 6.901, 24.07], [2.774, 1.28, 22.365], [1.728, 6.599, 22.525], [8.069, 3.139, 18.635], [8.467, 5.036, 14.844], [6.052, 4.428, 24.574], [6.767, 1.358, 18.541], [5.37, 8.275, 20.053], [1.475, 6.717, 20.366], [2.569, 10.234, 18.247], [6.881, 2.942, 23.654], [5.742, 5.27, 16.946], [6.576, 3.796, 14.406], [3.534, 1.534, 15.181], [6.725, 4.564, 12.62], [10.469, 6.521, 15.654], [7.788, 2.224, 14.238], [9.461, 3.224, 20.158], [1.436, 1.435, 18.442], [5.53, 5.325, 15.075], [10.261, 8.342, 13.411], [6.795, 3.116, 20.337], [7.924, 6.939, 18.745], [4.324, 6.473, 19.958], [7.839, 3.502, 9.84], [8.006, 8.157, 15.013], [4.159, 6.473, 17.134], [8.211, 0.068, 16.46], [8.994, 1.223, 15.223], [6.91, 6.836, 20.516], [5.554, 8.908, 15.748], [9.121, 7.027, 14.319], [4.7, 4.227, 18.275], [5.08, 2.711, 14.458], [2.558, 7.163, 14.299]]}, "structure_after_r2SCAN": {"cell_angstrom": [10.5, 10.5, 30.0], "elements": "Si Si O O Si O Si O Si Si O O O O O O Si O O Si O O Si O O O O O Si O O O O Si O O Si Si O O Si O Si Si O O Si Si O O O O O O Si O O O O O O O Si O O Si O Si Si O O Si O O O O O O Hf O Hf O O O Hf O O O O O O O Hf O O Hf O O O Hf O Hf Hf Hf Hf O Hf O Hf Hf O Hf O O O O O Hf O O Hf Hf O O Hf Hf O O O O O O O O O Hf Hf O O O Hf O Hf Hf Ta Ta Ta O O O O O O O O Ta O O O O O Ta O Cs Ta O O Cs", "tags": "010100001110000111011110010011111110011000011100010101100011100111101110222111122111211111221222111121221221211221212112212121111211122211211112111111111111111111111111", "positions_angstrom": [[4.026, 0.804, 6.075], [9.33, 3.415, 10.455], [7.85, 9.579, 5.229], [7.641, 6.288, 10.18], [6.425, 9.243, 5.987], [7.815, 1.216, 8.443], [9.622, 6.257, 5.905], [5.628, 2.714, 8.723], [4.947, 7.938, 10.831], [2.682, 2.49, 10.641], [1.556, 5.598, 11.712], [0.784, 2.546, 5.384], [5.471, 4.987, 5.436], [0.204, 5.222, 5.204], [9.85, 6.064, 7.523], [5.637, 7.746, 9.371], [6.987, 2.217, 9.427], [2.058, 9.868, 9.449], [6.724, 6.075, 7.497], [6.441, 6.353, 9.07], [10.292, 4.247, 9.461], [3.558, 3.747, 10.145], [0.807, 4.278, 12.35], [9.876, 7.841, 5.558], [8.093, 5.905, 5.395], [4.962, 9.493, 11.299], [2.8, 4.302, 5.324], [1.184, 4.244, 7.397], [7.232, 6.278, 11.783], [6.877, 1.315, 10.8], [1.614, 6.165, 9.105], [2.022, 1.932, 9.272], [10.46, 0.57, 14.079], [4.664, 3.993, 9.013], [5.466, 5.211, 9.632], [3.598, 0.368, 7.609], [8.024, 10.09, 8.353], [1.951, 6.688, 10.594], [5.826, 7.118, 11.931], [4.524, 2.376, 5.919], [1.084, 0.961, 5.688], [5.212, 10.276, 5.603], [9.383, 9.387, 5.799], [10.12, 10.073, 12.849], [9.736, 4.097, 11.886], [3.666, 1.356, 11.222], [1.238, 4.073, 5.785], [2.177, 0.593, 8.398], [4.113, 4.438, 7.576], [4.458, 0.471, 13.586], [6.049, 7.687, 5.588], [3.475, 7.217, 10.793], [2.629, 0.649, 5.207], [8.347, 9.786, 9.916], [8.335, 0.566, 10.969], [6.734, 9.429, 7.589], [9.28, 9.691, 7.404], [1.032, 0.646, 7.275], [9.41, 1.79, 10.66], [1.573, 3.013, 11.671], [1.006, 7.966, 10.822], [10.432, 10.447, 5.106], [4.257, 4.004, 6.019], [8.561, 10.433, 12.451], [7.172, 4.112, 16.401], [1.548, 9.471, 10.928], [0.362, 10.414, 11.452], [0.467, 5.274, 8.417], [3.987, 10.542, 12.12], [8.414, 7.025, 12.547], [2.632, 9.616, 12.135], [6.55, 6.152, 5.902], [5.875, 10.475, 23.835], [8.341, 9.056, 22.493], [3.325, 10.598, 23.948], [2.339, 2.249, 14.085], [7.491, 7.038, 16.774], [0.583, 1.877, 21.929], [3.202, 3.514, 18.396], [0.348, 10.626, 23.992], [10.177, 2.052, 23.639], [1.705, 8.896, 18.057], [0.538, 8.863, 21.886], [9.461, 1.958, 18.317], [9.944, 5.389, 23.506], [0.833, 4.51, 13.932], [10.13, 2.824, 15.951], [9.435, 8.945, 18.151], [1.775, 3.623, 20.182], [0.611, 5.499, 21.819], [3.436, 7.256, 23.876], [8.365, 5.204, 22.322], [5.748, 2.099, 19.9], [0.94, 3.715, 23.785], [8.81, 7.082, 23.966], [7.096, 10.66, 22.266], [7.269, 5.591, 18.618], [3.469, 3.128, 16.478], [5.822, 5.683, 21.902], [10.28, 4.877, 15.636], [5.904, 2.0, 22.03], [5.704, 5.215, 19.947], [4.58, 8.938, 23.387], [2.27, 3.711, 22.26], [8.272, 10.808, 18.422], [3.092, 8.965, 21.973], [1.981, 10.662, 22.342], [4.153, 1.592, 18.825], [4.632, 1.752, 23.639], [0.373, 1.943, 19.765], [9.793, 7.015, 19.628], [10.002, 8.731, 23.544], [0.75, 7.141, 23.848], [4.1, 9.298, 18.75], [3.17, 5.503, 22.032], [9.862, 4.998, 17.733], [6.157, 2.442, 24.647], [0.515, 5.324, 19.583], [6.718, 10.729, 20.234], [9.027, 3.661, 24.348], [7.306, 7.03, 22.449], [3.103, 7.35, 18.425], [8.415, 1.572, 22.918], [4.425, 3.705, 20.242], [4.699, 5.639, 23.541], [0.414, 8.93, 19.65], [9.651, 10.635, 19.988], [6.975, 9.018, 18.322], [2.187, 5.435, 18.285], [3.856, 3.716, 23.71], [1.712, 10.628, 20.184], [5.769, 8.984, 21.791], [3.382, 10.9, 16.216], [5.928, 7.468, 23.823], [3.11, 1.847, 22.118], [2.063, 7.166, 22.278], [8.298, 3.65, 18.436], [8.675, 5.38, 14.66], [6.388, 4.994, 24.327], [6.967, 1.94, 18.302], [5.66, 8.797, 19.811], [1.796, 7.276, 20.135], [2.809, 10.754, 18.066], [7.217, 3.509, 23.408], [6.036, 5.755, 16.766], [6.846, 4.108, 14.301], [3.76, 1.907, 14.979], [6.94, 4.837, 12.529], [10.735, 6.794, 15.462], [8.011, 2.53, 14.116], [9.748, 3.765, 19.964], [1.659, 1.955, 18.21], [5.786, 5.686, 14.918], [10.562, 8.588, 13.277], [7.057, 3.646, 20.145], [8.208, 7.468, 18.505], [4.64, 7.002, 19.733], [7.84, 3.553, 9.802], [8.43, 8.643, 14.946], [4.492, 6.982, 16.967], [8.358, 0.502, 16.389], [9.211, 1.525, 15.109], [7.262, 7.441, 20.303], [5.851, 9.285, 15.388], [9.359, 7.387, 14.192], [4.977, 4.672, 18.05], [5.332, 3.048, 14.337], [2.988, 6.913, 14.122]]}, "run_times": ["melt and quench of 2 cells with the learned potential PET-MAD, 64 runs (168 atoms): 2,110 to 6,771 s each on 4 vCPUs (AMD EPYC, Intel Xeon).", "r²SCAN relaxation, 128 runs (168 atoms): 144 to 1,174 s each on 16 vCPUs (AMD EPYC, Intel Xeon).", "HSE06 single point, 4 runs (168 atoms): 467 to 1,101 s each on 16 vCPUs (AMD EPYC)."]}